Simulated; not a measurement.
{"formula": "As2S5", "space_group": "Fdd2", "property": "Raman spectrum", "method": {"name": "harmonic modes at Γ, from force constants by displacements in r²SCAN+rVV10, and Born charges and Raman tensors by perturbation theory in r²SCAN, with Placzek's formula for a powder's areas at 532 nm and 300 K, off resonance", "program": "The DFT code, with our own scripts for the modes, their symmetries and their areas", "known_error": "In our tests on 40 insulators, half of 110 measured Raman lines were met within 1.4%, and nine in ten within 7%; the line of largest area was the one that is measured strongest in 8 of 10 crystals (whose spectra we took from memory), and no efficiency was set against a measured one."}, "notes": ["Strongest means of largest area. Widths aren't calculated, and a narrow line may stand taller.", "Only a few kinds of bond are examined in naming a mode's motion, so it may also stretch others.", "Polar modes are given at their transverse frequencies, with only the Raman area that is scattered within about 15 cm⁻¹ of those. Their longitudinal and oblique waves scatter at other frequencies, and are left out of the lines, the total and the shares.", "Wavevectors q are in the reciprocal axes of the conventional cell.", "The remaining notes are on the crystal's structure and ground state.", "The gap in r²SCAN+rVV10 is typically 20 to 30% too narrow, by our tests."], "caution": "Some of these results are doubtful; see the notes after them.", "structure": {"cell": {"a": 10.82, "b": 22.8, "c": 6.249}, "sites": [["As", "16b", 0.0808, 0.0623, 0], ["S", "8a", 0, 0, 0.2463], ["S", "16b", 0.0248, 0.1501, 0.1467], ["S", "16b", 0.0815, 0.4423, 0.2496]], "relaxed_in": "r²SCAN+rVV10", "starting_structure": "a calculated one from the Open Quantum Materials Database"}, "values": {"lines_allowed_by_symmetry": 39, "strongest_line_cm-1": 176, "strongest_line_percent_of_area": 17, "strongest_line_efficiency_1e-9_per_cm_per_sr": 1600, "total_efficiency_1e-9_per_cm_per_sr": 9100, "lines": [{"frequency_cm-1": 34, "symmetry": "B2", "area_percent_of_strongest": null, "kinetic_energy_and_motion": "S 58%, As 42%"}, {"frequency_cm-1": 44, "symmetry": "A1", "area_percent_of_strongest": null, "kinetic_energy_and_motion": "S 56%, As 44%"}, {"frequency_cm-1": 45, "symmetry": "A2", "area_percent_of_strongest": null, "kinetic_energy_and_motion": "As 64%, S 36%"}, {"frequency_cm-1": 46, "symmetry": "B1", "area_percent_of_strongest": null, "kinetic_energy_and_motion": "S 53%, As 47%"}, {"frequency_cm-1": 60, "symmetry": "B1", "area_percent_of_strongest": "<1", "kinetic_energy_and_motion": "S 98%"}, {"frequency_cm-1": 61, "symmetry": "B2", "area_percent_of_strongest": "<1", "kinetic_energy_and_motion": "S 72%, As 28%"}, {"frequency_cm-1": 90, "symmetry": "A2", "area_percent_of_strongest": "<1", "kinetic_energy_and_motion": "S 83%, As 17%"}, {"frequency_cm-1": 93, "symmetry": "B1", "area_percent_of_strongest": 23, "kinetic_energy_and_motion": "As 58%, S 42%"}, {"frequency_cm-1": 105, "symmetry": "B2", "area_percent_of_strongest": 22, "kinetic_energy_and_motion": "S 68%, As 32%"}, {"frequency_cm-1": 110, "symmetry": "A2", "area_percent_of_strongest": 12, "kinetic_energy_and_motion": "As 53%, S 47%"}, {"frequency_cm-1": 116, "symmetry": "A1", "area_percent_of_strongest": 83, "kinetic_energy_and_motion": "S 78%, As 22%"}, {"frequency_cm-1": 136, "symmetry": "B1", "area_percent_of_strongest": 27, "kinetic_energy_and_motion": "S 65%, As 35%"}, {"frequency_cm-1": 150, "symmetry": "A1", "area_percent_of_strongest": 24, "kinetic_energy_and_motion": "As 63%, S 37%"}, {"frequency_cm-1": 156, "symmetry": "B2", "area_percent_of_strongest": 1, "kinetic_energy_and_motion": "S 52%, As 48%"}, {"frequency_cm-1": 158, "symmetry": "A2", "area_percent_of_strongest": 1, "kinetic_energy_and_motion": "S 52%, As 48%"}, {"frequency_cm-1": 166, "symmetry": "B1", "area_percent_of_strongest": 1, "kinetic_energy_and_motion": "S 93%"}, {"frequency_cm-1": 176, "symmetry": "A1", "area_percent_of_strongest": 100, "kinetic_energy_and_motion": "S 77%, As 23%"}, {"frequency_cm-1": 193, "symmetry": "B2", "area_percent_of_strongest": 1, "kinetic_energy_and_motion": "S 93%"}, {"frequency_cm-1": 200, "symmetry": "A2", "area_percent_of_strongest": "<1", "kinetic_energy_and_motion": "S 94%"}, {"frequency_cm-1": 206, "symmetry": "B2", "area_percent_of_strongest": 1, "kinetic_energy_and_motion": "S 74%, As 26%"}, {"frequency_cm-1": 216, "symmetry": "A2", "area_percent_of_strongest": "<1", "kinetic_energy_and_motion": "S 66%, As 34%"}, {"frequency_cm-1": 231, "symmetry": "B1", "area_percent_of_strongest": 28, "kinetic_energy_and_motion": "S 69%, As 31%"}, {"frequency_cm-1": 239, "symmetry": "A1", "area_percent_of_strongest": 35, "kinetic_energy_and_motion": "S 71%, As 29%"}, {"frequency_cm-1": 275, "symmetry": "B1", "area_percent_of_strongest": 20, "kinetic_energy_and_motion": "S 83%, As 17%"}, {"frequency_cm-1": 283, "symmetry": "B2", "area_percent_of_strongest": 12, "kinetic_energy_and_motion": "S 78%, As 22%"}, {"frequency_cm-1": 285, "symmetry": "A1", "area_percent_of_strongest": 33, "kinetic_energy_and_motion": "S 78%, As 22%"}, {"frequency_cm-1": 297, "symmetry": "A2", "area_percent_of_strongest": 2, "kinetic_energy_and_motion": "S 76%, As 24%"}, {"frequency_cm-1": 334, "symmetry": "B2", "area_percent_of_strongest": 5, "kinetic_energy_and_motion": "S 81%, As 19%"}, {"frequency_cm-1": 337, "symmetry": "A1", "area_percent_of_strongest": 55, "kinetic_energy_and_motion": "S 74%, As 26%"}, {"frequency_cm-1": 343, "symmetry": "B1", "area_percent_of_strongest": 4, "kinetic_energy_and_motion": "S 73%, As 27%"}, {"frequency_cm-1": 348, "symmetry": "B1", "area_percent_of_strongest": "<1", "kinetic_energy_and_motion": "S 73%, As 27%"}, {"frequency_cm-1": 356, "symmetry": "B2", "area_percent_of_strongest": 8, "kinetic_energy_and_motion": "S 73%, As 27%"}, {"frequency_cm-1": 359, "symmetry": "A2", "area_percent_of_strongest": 3, "kinetic_energy_and_motion": "S 74%, As 26%"}, {"frequency_cm-1": 386, "symmetry": "A2", "area_percent_of_strongest": "<1", "kinetic_energy_and_motion": "S 73%, As 27%"}, {"frequency_cm-1": 386, "symmetry": "A1", "area_percent_of_strongest": 58, "kinetic_energy_and_motion": "S 77%, As 23%"}, {"frequency_cm-1": 496, "symmetry": "B2", "area_percent_of_strongest": 7, "kinetic_energy_and_motion": "S 100%; stretches S–S"}, {"frequency_cm-1": 498, "symmetry": "A2", "area_percent_of_strongest": "<1", "kinetic_energy_and_motion": "S 99%; stretches S–S"}, {"frequency_cm-1": 506, "symmetry": "A1", "area_percent_of_strongest": 9, "kinetic_energy_and_motion": "S 100%; stretches S–S"}, {"frequency_cm-1": 507, "symmetry": "B1", "area_percent_of_strongest": 4, "kinetic_energy_and_motion": "S 100%; stretches S–S"}], "optical_modes_by_where_symmetry_allows_them": {"Raman": "10A2", "Raman and infrared": "9A1 + 10B1 + 10B2"}, "mean_electronic_permittivity": 5.39}, "ground_state": {"method": "r²SCAN+rVV10", "program": "dft", "energy_above_hull_meV_per_atom": 65, "magnetic_order": "none"}, "notes_on_the_results": {"notes": ["Its lines under 50 cm⁻¹ aren't counted among the strongest, in the shares or in the efficiencies. They lie close to the laser's own line, and their areas go nearly as the inverse square of an unsure frequency. As calculated, and in percent of the strongest line above 50 cm⁻¹, those areas are 34 at 34, 17 at 44, under 1 at 45 and 7 at 46 cm⁻¹.", "The line at 116 cm⁻¹ is 83% as strong as the strongest, so a small error could make them change places.", "In the vibration at 176 cm⁻¹, with the largest move of an atom taken as 0.1 Å, the first-order changes of length include +0.01 to +0.02 Å for As–S (2.27 to 2.35 Å long).", "For the three strongest lines above 50 cm⁻¹, the sites with at least 15% of the kinetic energy are: S3 (74%) and As (23%) in the A1 line at 176 cm⁻¹; S2 (57%), As (22%) and S3 (20%) in the A1 line at 116 cm⁻¹; S1 (60%) and As (23%) in the A1 line at 386 cm⁻¹. An element's sites are numbered in the structure's order.", "With a least direct gap of only 2.40 eV in r²SCAN+rVV10, the Raman strengths are rough, and in our test a gap of 1.2 eV gave ZnO the wrong strongest line. They grow fast as a gap narrows, so any error in the gap shows in them, and a laser of 2.33 eV that is near the real gap, or above it, gives other strengths, by resonance.", "Its harmonic spectrum, by frozen waves, leaves it unsettled whether any mode is imaginary. The lowest came out at 11i cm⁻¹ at q = (2/3, 0, 0)."]}, "run_times": {"this_property": ["r²SCAN+rVV10 finite-difference Γ-point phonons with their ground state (14 atoms, 48 k-points): 2.1 min on 16 vCPUs (AMD EPYC).", "r²SCAN DFPT permittivity and Born charges with their ground state (14 atoms, 48 k-points, further k-points of its own for the field's response): 19 s on 16 vCPUs (AMD EPYC).", "r²SCAN DFPT Raman tensors and χ⁽²⁾ with their ground state (14 atoms, 4×4×4 k-mesh, further k-points of its own for the field's response): 2.1 min on 16 vCPUs (AMD EPYC).", "Together these used 72 vCPU-minutes."]}}